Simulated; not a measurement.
{"formula": "Ti6Ir7Al16", "space_group": "Fm-3m", "property": "optical response and colour of a metal", "method": {"name": "r²SCAN", "program": "dft", "known_error": "In our tests on 21 metals, its reflectance near 633 nm missed the measured one by 4 percentage points in the median, but by 19 to 28 in copper, TiN and AuAl₂, and in an earlier test by 38 in VN."}, "notes": ["The spectrum is that of independent particles, without local fields or spin–orbit coupling. The free electrons' damping isn't calculated, but taken as 0.1 eV. The transitions between bands are smeared by 0.1 eV, and their lifetimes, which would smooth peaks and dips, are left out.", "A reflectance is a flat surface's at normal incidence, and the colour is that of its mirror reflection in daylight. They and ε are means over polarisations. The film is free-standing and has that mean ε, and the sunlight is AM1.5G. The sphere is far smaller than the wavelength, and a value for a range is a mean over photon energy.", "The lowest plasmon is taken as the first energy at which ε₁ rises through zero with an ε₂ under 2, or under 5 if that zero is sharp. The strongest peak of energy loss can lie far higher. Over 8 eV ε₁ often grazes zero, so the plasmon can be many eV wide, and another zero could have counted. Its energy hasn't been tested against measurement."], "structure": {"cell": {"a": 12.08}, "sites": [["Ti", "24e", 0.3226, 0, 0], ["Ir", "4a", 0, 0, 0], ["Ir", "24d", 0, 0.25, 0.25], ["Al", "32f", 0.1203, 0.1203, 0.1203], ["Al", "32f", 0.3417, 0.3417, 0.3417]], "relaxed_in": "r²SCAN", "starting_structure": "a calculated one from the Materials Project"}, "values": {"unscreened_plasma_energy_of_free_electrons_eV": 2.49, "lowest_plasmon_eV": 19.41, "interband_onset_eV": null, "reflectance_percent": {"450 nm": 48, "550 nm": 61, "633 nm": 59, "650 nm": 59}, "permittivity_at_633_nm": {"ε1": 0.54, "ε2": 28}, "interband_ε2": {"0.5 eV": 68, "0.75 eV": 30, "1 eV": 25, "1.25 eV": 20, "1.5 eV": 24, "2 eV": 27, "3 eV": 9.9, "5 eV": 7.8}, "colour_CIELAB": {"L*": 81, "a*": -5, "b*": 10, "C*": 11}, "sunlight_absorbed_by_an_opaque_piece_percent": 45, "daylight_through_a_10_nm_film_percent": 20, "absorption_of_a_small_sphere_in_water_um2_per_um3": {"400 to 700 nm": 17, "700 to 1350 nm": 4.9}, "mean_interband_ε2_from_800_to_2500_nm": 29}, "ground_state": {"method": "r²SCAN", "program": "dft", "energy_above_hull_meV_per_atom": 33, "magnetic_order": "none"}, "notes_on_the_results": {"notes": ["The DFT code found the electrons' ground state again for the spectrum, with its own PAW datasets, at the structure that an earlier build had relaxed. The spectrum's ε₁ includes, at each photon energy, the part from the empty bands above those that are summed, and from the atoms' cores where their datasets allow that.", "The mean ε₁ first rises through zero at 0.95 eV, but with an ε₂ of 27 that is too damped to count as a plasmon. The lowest zero that is sharp, or has little loss, is the plasmon at 19.41 eV.", "Up to 8 eV, the mean ε₂ of the transitions between bands has local peaks of 30 at 1.9 eV and 10 at 5.8 eV. It is already over 1 at 0.3 eV, the lowest energy that is looked at, so no onset is given. A clear window, in which it stays under 1 just above the plasmon, is looked for only where the plasmon lies under 5 eV.", "Between 0.5 and 5 eV, a small sphere of it in water absorbs with its most prominent peak at 3.64 eV, where its cross-section for each volume is 40 μm² per μm³ and ε is 0.27 + 7.9i. The sphere's plasmon needs ε₁ near −3.5 and a small ε₂."]}, "run_times": {"this_property": ["r²SCAN single point with independent-particle optics (29 atoms, 5×5×5 k-mesh, 198 empty bands, k·p interpolation between the k-points): 22 s on 16 vCPUs (Intel Xeon)."]}}